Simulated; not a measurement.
{"formula": "CeZrV2O6", "space_group": "R3", "property": "magnetic ground state among collinear orders", "method": {"name": "r²SCAN+U (U = 1 eV on Ce and 1 eV on V)", "program": "dft", "known_error": "On oxides and halides with a U in our tests, it told rightly whether a magnet has a net moment or is an antiferromagnet in 158 of 184, missed measured ordered moments by 0.3 μB on average, and gave an order to 10 of 11 that really have none."}, "notes": ["The moments are spins alone, and a site's is that within a sphere whose radius is about 0.4 of its atom's shortest bond.", "A label such as V1 counts that element's sites, in the structure's order.", "The electrons with a U may settle in several states, and this is the lowest that a search found in this cell. The moment on Ce is the spin alone, without the orbital moment, which opposes the spin and is usually larger.", "In our tests on oxides, the gap in r²SCAN with a U missed measured ones by 0.5 eV on average, and was about as often too wide as too narrow."], "caution": "Some of these results are doubtful; see the notes after them.", "structure": {"cell": {"a": 5.428, "c": 14.36}, "sites": [["Ce", "3a", 0, 0, 0], ["Zr", "3a", 0, 0, 0.4813], ["V", "3a", 0, 0, 0.2732], ["V", "3a", 0, 0, 0.7781], ["O", "9b", 0.0148, 0.3133, 0.8654], ["O", "9b", 0.0188, 0.5982, 0.0414]], "relaxed_in": "r²SCAN+U (U = 1 eV on Ce and 1 eV on V)", "starting_structure": "a calculated one from the Alexandria database"}, "values": {"magnetic_order": "antiferromagnetic", "kind_of_order_is_decided_in_this_method": true, "net_moment_μB_per_formula_unit": 0.0, "site_moments_μB": {"Ce": [0.94, -0.94], "V1": [2.11, -2.11], "V2": [1.57, -1.57]}, "list_of_orders": [{"order": "the ground state's order (spins opposed in none of the V1–V2 pairs at 3.92 Å, all at 3.96 Å and none of the V1–V1 pairs at 5.43 Å)", "energy_meV_per_magnetic_atom": -0.8}, {"order": "parallel spins (0.6 μB on Ce)", "energy_meV_per_magnetic_atom": 0}, {"order": "spins opposed in 1/3 of the V1–V2 pairs at 3.92 Å, 2/3 at 3.96 Å and 2/3 of the V1–V1 pairs at 5.43 Å (0.7 μB on Ce)", "energy_meV_per_magnetic_atom": 2.7}, {"order": "Ce opposed to V (0.7 μB on Ce)", "energy_meV_per_magnetic_atom": 30}]}, "ground_state": {"method": "r²SCAN+U", "program": "dft", "energy_above_hull_meV_per_atom": 66}, "notes_on_the_results": {"notes": ["By their coarse meshes of k-points, the list's energies can be several meV off.", "V spins are parallel out to 3.90 Å, and opposed in all of the V1–V2 pairs at 3.99 Å and in none of the V1–V1 pairs at 5.43 Å. Ce spins are parallel out to 5.43 Å, and opposed in all of the Ce–Ce pairs at 5.72 Å and in all at 7.89 Å. The pairs of V spins that O bridges at over 140° are V–O–V at 3.99 Å (150°), all opposed.", "This is the lowest state found from 18 collinear starts. The list's distances and energies, per Ce or V atom, are from rougher runs with fewer k-points, on the structure to which parallel spins first relaxed. With the two compared states relaxed and with the full k-points, this state lies 12.0 meV per Ce or V atom below parallel spins. The list leaves out further states, from +6.3 up. In the list, the states at 0 and +30 are metals.", "This order ends lower than in the list, after a relaxation that shifts atoms by up to 0.11 Å."]}}